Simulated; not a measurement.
{"formula": "Ba12SrAg6", "space_group": "Im-3", "property": "magnetic ground state among collinear orders", "method": {"name": "r²SCAN", "program": "dft", "known_error": "On metals with no moment on V to Ni or in an f shell in our tests, it told rightly whether a magnet has a net moment or is an antiferromagnet in 4 of 7, gave moments to 7 of 18 that have no magnetic order, and made weak magnets' moments several times too large. Its competing phases and elements may have used any of our builds. Put on one zero, their energies agreed within 0.13 meV per atom in nine of ten, but about one magnetic run in fifty ended in another state."}, "notes": ["The moments are spins alone, and a site's is that within a sphere whose radius is about 0.4 of its atom's shortest bond.", "r²SCAN can give a metal moments that are too large, or that the real one lacks, and can choose the wrong order."], "caution": "Some of these results are doubtful; see the notes after them.", "values": {"magnetic_order": "ferromagnetic", "kind_of_order_is_decided_in_this_method": false, "net_moment_μB_per_formula_unit": 0.84, "magnetisation_T": 0.011, "site_moments_μB": {"Sr": 0.07}, "spin_polarisation_at_fermi_level_percent": -9, "list_of_orders": [{"order": "parallel spins", "energy_meV_per_magnetic_atom": 0}, {"order": "no moments", "energy_meV_per_magnetic_atom": 123}]}, "structure": {"cell": {"a": 12.243}, "sites": [["Ba", "24g", 0, 0.1818, 0.3159], ["Sr", "2a", 0, 0, 0], ["Ag", "12e", 0.116, 0, 0.5]], "relaxed_in": "r²SCAN", "starting_structure": "a calculated one from the Alexandria database"}, "ground_state": {"method": "r²SCAN", "program": "dft", "energy_above_hull_meV_per_atom": 19}, "notes_on_the_results": {"notes": ["By their coarse meshes of k-points, the list's energies can be several meV off.", "The polarisation is averaged over about 0.1 eV, and is negative since it favours the minority spin.", "The magnetic order is undecided, since no order with opposed spins was tried. The values are for parallel spins.", "This is the lowest state found from two collinear starts. The list's distances and energies, per Sr, are from rougher runs with fewer k-points, on the structure relaxed from parallel spins. With the two compared states relaxed and with the full k-points, the best other state lies 122 meV per Sr higher. Most of the moment lies outside the spheres of the atoms that count as magnetic, so these energies aren't couplings between those atoms' spins."]}}